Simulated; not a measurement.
{"material": "amorphous SiO₂/largely crystalline HfO₂ with an oxide layer of 50% Tc and 50% Y, at 3.6×10¹⁴ cations/cm²", "family": "thinner and thicker dipole layers between amorphous silica and largely crystalline hafnia", "design": {"dopant": "Tc", "codopant": "Y", "share": 50, "cations": 4}, "added_cations_1e14_per_cm2": {"Tc": 1.81, "Y": 1.81}, "method": "Learned potentials made this structure. NEP89 quenched the two films, and PET-MAD relaxed them, and then, with every mass set to 25 u, melted the middle of the stack at 5000 K, held it at 3200 K for 4.5 ps, cooled it to 1400 K in 9 ps and then to 100 K, and relaxed it. r²SCAN at 500 eV (PAW, Γ point, dipole correction) then relaxed it for up to 12 steps, towards 0.12 eV/Å. Atoms tagged 0 stayed where the potentials put them, and those tagged 2 moved as one body. The undoped stacks' and crystalline oxides' values were calculated beforehand in the DFT code, with the same PAW files. A threshold shift is the vacuum step of a blank, which is the same stack with a layer of HfO₂, less this stack's. In trials with Tc alone, at eight cations a cell, no chain of bonds joined the silica to the hafnia in 8 of 11 cells. The shift of such a cell is that of two separate faces with the oxide between them, and not of a bonded gate stack. The blank's layer has as many cations as this one. What HSE06 adds to the blank is taken from a blank with eight. No cell was tested for whether bonds still join the silica to the hafnia.", "check_against_measurements": "At this dose the method failed its check. With La, Al and Y, mean shifts from the blank were 0.165 V off, where predicting no shift gives 0.166, though the three came out in the measured order. From the stack with no layer, which wasn't the check's zero, they were 0.05 V off. The measured values were interpolated or scaled from other doses, and the other elements and quantities are unchecked at this one. No measured shift was compared for Tc. Measured with Y alone, in other stacks: −0.14 V for 0.1 nm of its oxide, and −0.22 V for 0.7 nm (Zheng et al., IEEE Transactions on Electron Devices, 2022).", "limits": "There is no silicon channel, gate metal or fixed charge, and the layer was put at the interface by hand. The potentials have no explicit long-range electrostatics. PET-MAD's energies favour large dipoles more than r²SCAN's do, so it probably exaggerates differences between layers. The slab's free faces can set its gap. The melt's height is fixed by an assumed volume for each oxide, which the added thickness mostly repeats.", "note": "This is one small glass. Its step scatters from glass to glass by 0.6 to 1.2 V, depending on the layer, so only the mean of many is a prediction. A state's shares are as the DFT code divides it among the atoms, and another division would give other shares.", "zero_of_the_shifts": "The blank only adds HfO₂ to HfO₂, which should shift nothing, yet its vacuum step lies 0.21 ± 0.05 V from that of the stack with no layer, for an unknown cause. So the zero of these shifts is unsure by about that much, and those from the blank were mostly more negative than the measured ones.", "threshold_shift_of_all_cells_V": {"mean": -0.266, "standard_error": 0.083, "cells": 114, "mean_from_the_stack_with_no_layer": -0.044}, "r2SCAN": {"vacuum_step_hafnia_less_silica_eV": -2.633, "slab_gap_eV": 0.479, "highest_filled_state_shares": {"O": 0.94, "Si": 0.01, "Hf": 0.02, "Y": 0.03, "Tc": 0.0}, "lowest_empty_state_shares": {"O": 0.48, "Si": 0.0, "Hf": 0.03, "Y": 0.0, "Tc": 0.49}, "threshold_shift_V": 0.316, "largest_force_left_eV_per_angstrom": 0.1, "dopants": {"Tc": {"effective_coordination_number": 3.92, "oxygen_bond_angstrom": 1.73, "share_of_its_oxygens_on_Si": 0.0, "share_of_its_oxygens_on_Hf": 0.75}, "Y": {"effective_coordination_number": 3.44, "oxygen_bond_angstrom": 2.161, "share_of_its_oxygens_on_Si": 0.71, "share_of_its_oxygens_on_Hf": 0.29}}, "Si_O_Si_bridges": 41, "oxygens_on_one_Si": 14, "O_O_bonds": 0}, "structure_from_the_learned_potentials": {"cell_angstrom": [10.5, 10.5, 29.0], "elements": "O O Si O Si O O O O O Si Si O O O O O O O Si O O Si O O O O O Si O O O O Si O Si O Si O O Si O O O Si O O O Si O Si Si Si Si Si O O O O O O O O O Si Si Si Si O Si O Si Hf O O O Hf Hf O O O O O O Hf Hf O O O O O O O O O O O O O O O Hf Hf O O Hf Hf O O Hf Hf O O O Hf O O Hf Hf Hf O Hf O O O O O Hf O O Hf Hf O Hf O O O O Hf Hf O O Hf Hf O O O O O Y Tc O Y O O O O Tc", "tags": "00010011011110000011101100110101000001010110010010111111110011111000000011221221212122212111122122222211211112222122112211212112221121111212111211111111111111", "positions_angstrom": [[3.497, 2.172, 6.4], [4.709, 10.22, 8.727], [0.591, 2.062, 8.762], [7.483, 2.585, 9.34], [2.102, 1.363, 6.41], [1.678, 7.81, 5.302], [0.796, 2.252, 10.349], [3.995, 4.146, 12.457], [9.574, 1.588, 8.418], [8.552, 0.585, 10.707], [6.967, 4.01, 9.824], [9.233, 5.376, 11.516], [3.001, 4.168, 14.785], [1.025, 2.388, 5.744], [9.637, 4.157, 6.493], [4.038, 8.484, 5.954], [7.383, 0.137, 8.369], [5.687, 0.768, 6.56], [4.749, 7.789, 10.803], [4.138, 3.901, 10.846], [8.186, 7.838, 10.314], [10.448, 8.305, 9.035], [4.485, 1.079, 9.79], [7.968, 4.866, 10.666], [1.365, 6.654, 7.682], [8.922, 6.267, 8.113], [10.17, 6.138, 10.428], [2.3, 7.633, 9.957], [2.509, 8.99, 6.06], [8.404, 10.438, 13.284], [2.26, 10.498, 5.534], [4.894, 0.244, 11.146], [4.19, 7.248, 8.33], [8.236, 1.189, 9.237], [9.948, 6.637, 5.767], [6.011, 10.142, 7.701], [7.526, 5.428, 6.073], [3.784, 6.942, 9.858], [5.747, 3.474, 6.474], [3.491, 9.066, 12.702], [4.978, 2.168, 7.014], [0.917, 5.177, 16.379], [10.025, 4.067, 11.959], [4.911, 2.234, 8.657], [9.001, 5.64, 6.621], [6.335, 8.934, 12.419], [5.216, 6.1, 6.434], [1.629, 1.094, 7.958], [0.468, 2.785, 11.861], [0.963, 3.523, 8.121], [4.848, 9.087, 11.846], [9.354, 7.162, 9.441], [5.852, 3.127, 16.554], [2.577, 4.495, 13.259], [7.527, 10.207, 14.686], [3.706, 5.293, 10.095], [9.365, 3.749, 15.027], [1.745, 3.184, 12.735], [6.573, 4.87, 8.527], [2.074, 9.091, 7.612], [7.555, 2.286, 12.466], [3.594, 2.337, 10.577], [10.185, 1.569, 12.555], [6.538, 1.814, 17.29], [8.654, 1.161, 12.246], [6.244, 4.941, 6.92], [4.938, 7.596, 6.962], [1.471, 7.997, 8.608], [6.199, 8.6, 7.234], [1.042, 6.544, 6.083], [1.518, 5.007, 5.8], [0.704, 3.779, 6.519], [2.88, 9.041, 19.535], [7.845, 2.524, 19.474], [6.402, 6.406, 21.883], [9.902, 3.883, 21.693], [6.379, 4.041, 19.532], [8.152, 5.291, 22.175], [8.147, 9.17, 23.629], [5.42, 7.886, 19.494], [6.402, 3.882, 21.691], [8.138, 5.008, 20.063], [2.901, 6.406, 21.885], [6.157, 0.504, 14.556], [4.651, 5.292, 22.175], [1.15, 0.043, 22.161], [8.155, 6.731, 23.695], [4.84, 2.597, 19.543], [9.901, 1.163, 21.875], [9.205, 4.479, 17.739], [0.49, 8.517, 15.169], [10.048, 1.958, 18.554], [2.342, 2.292, 18.677], [4.649, 9.171, 23.633], [4.651, 6.73, 23.698], [1.056, 4.799, 19.857], [6.398, 9.134, 21.68], [4.65, 3.917, 23.644], [9.902, 6.408, 21.873], [4.649, 1.475, 23.69], [9.902, 9.137, 21.677], [6.402, 7.881, 23.266], [9.423, 8.577, 16.192], [8.373, 10.182, 19.827], [2.901, 9.132, 21.679], [1.451, 6.405, 18.376], [9.585, 3.652, 19.622], [6.393, 10.279, 18.51], [8.938, 6.418, 15.644], [1.15, 5.291, 22.174], [9.902, 7.879, 23.26], [1.152, 3.917, 23.646], [1.151, 1.475, 23.692], [4.685, 5.098, 20.086], [2.901, 7.88, 23.266], [2.9, 1.158, 21.874], [8.703, 6.32, 12.702], [2.503, 3.447, 16.483], [9.901, 2.624, 23.273], [6.401, 2.624, 23.271], [2.921, 7.62, 18.15], [1.167, 0.852, 17.879], [8.15, 3.917, 23.648], [10.046, 9.944, 17.806], [2.899, 3.882, 21.69], [3.008, 10.358, 17.872], [4.284, 2.521, 16.774], [4.649, 0.042, 22.159], [1.146, 6.73, 23.695], [6.401, 1.158, 21.877], [8.231, 0.913, 18.126], [3.119, 3.832, 19.641], [8.151, 1.475, 23.694], [4.698, 0.988, 18.362], [1.164, 10.226, 19.881], [2.841, 4.853, 17.938], [4.355, 10.393, 20.044], [1.15, 9.17, 23.632], [8.321, 8.257, 12.31], [8.151, 0.045, 22.16], [6.13, 3.415, 15.036], [7.477, 8.145, 17.666], [10.084, 8.761, 19.559], [2.901, 2.624, 23.269], [10.212, 7.394, 17.906], [1.971, 5.942, 13.056], [8.212, 7.758, 20.078], [1.223, 7.646, 20.004], [7.906, 8.599, 14.742], [1.514, 8.108, 13.168], [6.919, 8.596, 19.231], [10.221, 8.672, 12.27], [5.682, 2.243, 13.332], [1.273, 1.941, 16.252], [5.731, 3.713, 10.811], [8.368, 0.085, 16.107], [6.144, 4.349, 17.58], [9.674, 4.96, 16.121]]}, "structure_after_r2SCAN": {"cell_angstrom": [10.5, 10.5, 29.0], "elements": "O O Si O Si O O O O O Si Si O O O O O O O Si O O Si O O O O O Si O O O O Si O Si O Si O O Si O O O Si O O O Si O Si Si Si Si Si O O O O O O O O O Si Si Si Si O Si O Si Hf O O O Hf Hf O O O O O O Hf Hf O O O O O O O O O O O O O O O Hf Hf O O Hf Hf O O Hf Hf O O O Hf O O Hf Hf Hf O Hf O O O O O Hf O O Hf Hf O Hf O O O O Hf Hf O O Hf Hf O O O O O Y Tc O Y O O O O Tc", "tags": "00010011011110000011101100110101000001010110010010111111110011111000000011221221212122212111122122222211211112222122112211212112221121111212111211111111111111", "positions_angstrom": [[3.497, 2.172, 6.4], [4.709, 10.22, 8.727], [0.591, 2.062, 8.762], [7.467, 2.569, 9.388], [2.102, 1.363, 6.41], [1.678, 7.81, 5.302], [0.804, 2.199, 10.353], [3.957, 4.132, 12.445], [9.574, 1.588, 8.418], [8.566, 0.533, 10.686], [6.964, 4.014, 9.824], [9.27, 5.335, 11.486], [2.893, 4.053, 14.776], [1.025, 2.388, 5.744], [9.637, 4.157, 6.493], [4.038, 8.484, 5.954], [7.383, 0.137, 8.369], [5.687, 0.768, 6.56], [4.746, 7.73, 10.8], [4.13, 3.9, 10.838], [8.185, 7.781, 10.276], [10.448, 8.305, 9.035], [4.481, 1.065, 9.771], [7.983, 4.843, 10.671], [1.365, 6.654, 7.682], [8.922, 6.267, 8.113], [10.197, 6.1, 10.396], [2.296, 7.624, 9.961], [2.509, 8.99, 6.06], [8.387, 10.341, 13.261], [2.26, 10.498, 5.534], [4.87, 0.221, 11.15], [4.19, 7.248, 8.33], [8.236, 1.189, 9.237], [9.948, 6.637, 5.767], [6.011, 10.142, 7.701], [7.526, 5.428, 6.073], [3.769, 6.914, 9.838], [5.747, 3.474, 6.474], [3.5, 9.01, 12.689], [4.978, 2.168, 7.014], [0.617, 4.77, 16.195], [10.035, 4.013, 11.94], [4.911, 2.234, 8.657], [9.001, 5.64, 6.621], [6.353, 8.908, 12.34], [5.216, 6.1, 6.434], [1.629, 1.094, 7.958], [0.449, 2.711, 11.853], [0.963, 3.523, 8.121], [4.85, 9.036, 11.816], [9.381, 7.137, 9.417], [5.588, 2.728, 16.371], [2.543, 4.423, 13.238], [7.378, 9.987, 14.529], [3.672, 5.27, 10.074], [9.028, 3.48, 14.794], [1.729, 3.091, 12.733], [6.573, 4.87, 8.527], [2.074, 9.091, 7.612], [7.487, 2.155, 12.439], [3.627, 2.315, 10.601], [10.144, 1.525, 12.574], [6.265, 1.423, 17.138], [8.633, 1.078, 12.228], [6.244, 4.941, 6.92], [4.938, 7.596, 6.962], [1.471, 7.997, 8.608], [6.199, 8.6, 7.234], [1.042, 6.544, 6.083], [1.518, 5.007, 5.8], [0.704, 3.779, 6.519], [2.612, 8.644, 19.348], [7.594, 2.121, 19.319], [6.133, 5.958, 21.703], [9.633, 3.435, 21.514], [6.11, 3.625, 19.351], [7.883, 4.843, 21.996], [7.879, 8.722, 23.449], [5.22, 7.452, 19.265], [6.133, 3.434, 21.512], [7.877, 4.593, 19.881], [2.633, 5.958, 21.705], [6.006, 0.266, 14.396], [4.382, 4.844, 21.995], [0.881, -0.405, 21.981], [7.886, 6.283, 23.516], [4.579, 2.181, 19.368], [9.632, 0.715, 21.695], [8.851, 4.045, 17.507], [0.352, 8.283, 15.078], [9.8, 1.578, 18.364], [2.121, 1.838, 18.501], [4.38, 8.723, 23.453], [4.383, 6.282, 23.518], [0.777, 4.375, 19.678], [6.13, 8.686, 21.5], [4.381, 3.469, 23.464], [9.633, 5.961, 21.694], [4.381, 1.027, 23.51], [9.633, 8.689, 21.498], [6.134, 7.433, 23.086], [9.248, 8.26, 16.016], [8.1, 9.734, 19.651], [2.633, 8.684, 21.499], [1.22, 6.007, 18.202], [9.326, 3.257, 19.439], [6.107, 9.88, 18.369], [8.681, 6.106, 15.509], [0.882, 4.843, 21.994], [9.633, 7.431, 23.08], [0.883, 3.469, 23.466], [0.882, 1.027, 23.512], [4.41, 4.668, 19.911], [2.633, 7.432, 23.086], [2.632, 0.71, 21.694], [8.785, 6.286, 12.684], [2.278, 3.078, 16.288], [9.633, 2.177, 23.093], [6.132, 2.176, 23.092], [2.684, 7.213, 17.979], [0.908, 0.459, 17.655], [7.881, 3.469, 23.468], [9.806, 9.545, 17.667], [2.631, 3.434, 21.51], [2.73, 9.934, 17.677], [4.024, 2.112, 16.578], [4.381, -0.406, 21.98], [0.878, 6.282, 23.516], [6.132, 0.71, 21.697], [7.962, 0.536, 17.981], [2.858, 3.394, 19.469], [7.882, 1.027, 23.514], [4.4, 0.591, 18.173], [0.896, 9.807, 19.718], [2.562, 4.428, 17.781], [4.082, 9.98, 19.859], [0.881, 8.722, 23.452], [8.354, 8.202, 12.234], [7.882, -0.403, 21.98], [5.891, 3.081, 14.88], [7.261, 7.778, 17.441], [9.834, 8.331, 19.385], [2.632, 2.176, 23.09], [9.989, 6.993, 17.722], [1.921, 5.864, 13.044], [7.964, 7.308, 19.862], [0.969, 7.213, 19.834], [7.79, 8.38, 14.547], [1.502, 8.034, 13.066], [6.702, 8.202, 19.004], [10.236, 8.668, 12.18], [5.549, 1.97, 13.099], [1.05, 1.56, 16.052], [5.722, 3.743, 10.813], [8.155, -0.209, 16.005], [5.849, 3.939, 17.422], [9.379, 4.619, 15.945]]}, "run_times": ["melt and quench of 2 cells with the learned potential PET-MAD, 64 runs (158 atoms): 2,080 to 5,128 s each on 4 vCPUs (AMD EPYC, Intel Xeon).", "r²SCAN relaxation, 128 runs (158 atoms): 125 to 677 s each on 16 vCPUs (AMD EPYC, Intel Xeon).", "HSE06 single point, 3 runs (158 atoms): 720 to 1,061 s each on 16 vCPUs (AMD EPYC)."]}